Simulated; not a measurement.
{"formula": "La8Sn5Te", "space_group": "I-4", "property": "Bader charges", "method": {"name": "r²SCAN, with Bader's analysis of the density", "program": "our DFT code", "known_error": "In our tests on over 100 crystals, our DFT code's and VASP's mean charges of an element differed by 0.01 e in the median, and by about 0.3 e at most, in perchlorates, where our DFT code's match a calculation with all the electrons."}, "notes": ["A Bader charge is not an oxidation state: in a salt it's usually smaller, and in an alloy it also counts how the atoms share the space.", "Our own script averages the atoms' charges, and gives any maximum of the density on a bond between two like atoms of a non-metal or metalloid to those atoms.", "Electrons between the atoms, as in an electride, count as an atom's unless the density has a maximum there.", "The values leave out spin–orbit coupling."], "caution": "The crystal's structure or ground state is in some doubt; see the notes after the results.", "structure": {"cell": {"a": 9.813, "c": 9.817}, "sites": [["La", "8g", 0.0709, 0.3178, 0.9407], ["La", "8g", 0.0724, 0.1773, 0.3048], ["Sn", "2a", 0, 0, 0], ["Sn", "8g", 0.1264, 0.2491, 0.6233], ["Te", "2c", 0, 0.5, 0.25]], "relaxed_in": "r²SCAN", "starting_structure": "a calculated one from the Alexandria database"}, "values": {"mean_charges_e": {"La": 1.33, "Sn": -1.85, "Te": -1.45}, "mean_basin_volumes_Å3": {"La": 26.5, "Sn": 43.6, "Te": 42.3}}, "ground_state": {"method": "r²SCAN", "program": "our DFT code", "energy_above_hull_meV_per_atom": 16, "magnetic_order": "ferromagnetic", "kind_of_order_is_decided_in_this_method": false}, "notes_on_the_results": {"notes": ["The remaining notes are on the crystal's structure and ground state.", "The magnetic order is undecided, since the lowest states are too close to rank with confidence. DFT often gives a metal weak moments that the real one lacks, so this one's may not be real."]}, "run_times": {"this_property": ["Our DFT code, r²SCAN single point with Bader charges (14 atoms, 192 k-points, spin-polarised): 69 s on 16 vCPUs (AMD EPYC)."]}}